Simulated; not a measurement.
{"formula": "La2ONCl", "space_group": "C2/m", "property": "band gap", "method": {"name": "HSE06, without phonons or spin–orbit coupling, but for the values that name the coupling", "program": "dft", "known_error": "In our tests on 150 semiconductors to which it gave 1 to 4 eV, HSE06 missed the measured gap by 0.3 eV on average, and was up to about 1 eV too narrow in ionic ones."}, "notes": ["HSE06's band edges were sought on its k-mesh, at points where the ground state's bands lie at or near their edges, and where its own levels pointed to a narrower gap. So a place that symmetry doesn't fix is usually taken from those bands, and is only rough.", "Coordinates of k are in the reciprocal axes of the conventional cell."], "values": {"band_gap_eV": 3.21, "gap_type": "indirect", "valence_top_at": "near k = (0.99, 0.43, −0.49)", "conduction_bottom_at": "Γ", "least_direct_gap_eV": 3.45, "least_direct_gap_at": "Γ", "band_gap_with_spin_orbit_eV": 3.2}, "structure": {"cell": {"a": 13.634, "b": 4.086, "c": 10.106, "beta": 128.63}, "sites": [["La", "4i", 0.0635, 0, 0.3103], ["La", "4i", 0.3301, 0, 0.9395], ["O", "4i", 0.4347, 0, 0.8027], ["N", "4i", 0.1361, 0, 0.9122], ["Cl", "4i", 0.3307, 0, 0.3871]], "relaxed_in": "r²SCAN", "starting_structure": "a calculated one from the Alexandria database"}, "ground_state": {"method": "r²SCAN", "program": "dft", "energy_above_hull_meV_per_atom": 32, "band_gap_eV": 2.6, "magnetic_order": "none"}, "notes_on_the_results": {"notes": ["The gap with spin–orbit coupling is HSE06's, less the 0.01 eV that the coupling takes from the gap in r²SCAN on this structure."]}, "run_times": {"this_property": ["HSE06 single point with band energies (10 atoms, 60 k-points, bands at 6 k-points): 13 s on 16 vCPUs (AMD EPYC).", "r²SCAN+SOC single point with band energies (10 atoms, 48 k-points, with a search for the band edges over many further k-points): 9 s on 16 vCPUs (AMD EPYC).", "Together these used 5.9 vCPU-minutes.", "Of these, the runs added for a study of the band edges with spin–orbit coupling (methods run: r²SCAN+SOC) used 2.4 vCPU-minutes.", "A calculation may also rest on runs that weren't added for it."]}}